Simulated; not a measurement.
{"formula": "ErYO2(OH)2", "space_group": "Pm", "property": "relaxed structure and formation energy", "method": {"name": "r²SCAN", "program": "our DFT code", "known_error": "On compounds of trivalent lanthanides with 4f in the core in our tests, it missed measured volumes by 1.5% and five formation enthalpies by 0.1 eV per atom on average. Its competing phases and elements may have used any of our builds. Put on one zero, their energies agreed within 0.13 meV per atom in nine of ten, but about one magnetic run in fifty ended in another state."}, "notes": ["A learned potential took the relaxation's first steps, and DFT finished it. No distortion of lower symmetry was looked for, except any that an order of spins or orbitals brings, so the crystal may be unstable against one.", "The hull is built from a list of measured and predicted phases of these elements, in the same method. Most of those were relaxed by a learned potential and then loosely by DFT, which in a few left the potential's cell as it was.", "The formation energy leaves out zero-point energy, which matters with so much hydrogen.", "A label such as O1 counts that element's sites, in the structure's order.", "Our list of phases has no other structure of this formula, so none was compared.", "Er is calculated as trivalent, with its 4f electrons held in the core, so their moment and levels are left out. Its PAW file is pslibrary's, regenerated with an added f projector that was set by agreement with VASP.", "Holding 4f in the core leaves false steps in formation energy from one lanthanide to the next. In our tests against measurement, and relative to La₂O₃, the sesquioxides in plain r²SCAN are bound too weakly by 0.4 eV for each Pr, 0.25 for Nd and 0.1 for Sm, and too strongly by up to 0.1 for Tb to Er and 0.2 for Tm. Gd's and Lu's, with 4f in the valence, are 0.15 and 0.2 too weak on that scale. The steps are smaller in alloys. The energy above the hull mostly cancels these steps. A frozen 4f shell overstates the lanthanides' contraction. In our r²SCAN tests against measured cells, insulators' volumes were typically 2% too large with Pr or Nd and 1 to 2% too small with Dy to Tm, against 0.5% too large with Y, La or Lu.", "The gap in r²SCAN is usually too narrow, but the 4f levels that are left out, above all Pr's and Tb's, can really lie inside a wide gap, and make the real one narrower still."], "values": {"formation_energy_eV_per_atom": -2.895, "energy_above_hull_meV_per_atom": 1, "band_gap_eV": 4.73, "gap_is_direct": false, "least_direct_gap_eV": 4.79, "density_g_per_cm3": 6.19, "volume_Å3_per_atom": 10.81, "magnetic_order_without_4f_moments": "none", "dimensions_of_bonding": 3, "is_polar": true, "nearest_neighbours_Å": {"O–H": 0.96, "Er–O": 2.24, "Y–O": 2.26}, "neighbours": {"Er": "7 O at 2.24 to 2.42 Å", "Y": "7 O at 2.26 to 2.44 Å", "O1": "1 H at 0.96 Å, 1 Er at 2.33 Å and 2 Y at 2.44 Å", "O2": "2 Er at 2.25 and 2.28 Å and 2 Y at 2.26 Å", "O3": "2 Er at 2.24 Å and 2 Y at 2.27 and 2.30 Å", "O4": "1 H at 0.96 Å, 1 Y at 2.36 Å and 2 Er at 2.42 Å", "H1 and H2": "1 O at 0.96 Å, facing 2 O at 2.42 to 2.44 Å (O–H···O 122 to 124°)"}, "shortest_distances_of_other_pairs_Å": {"Er–Y": 3.49, "Er–Er": 3.61, "Y–Y": 3.61}, "lowest_mixture_of_other_formulas": [{"formula": "ErO(OH)", "space_group": "P2_1/m", "share_of_atoms": 0.5, "formation_energy_eV_per_atom": -2.926, "structure_is_from": "the Materials Project"}, {"formula": "YO(OH)", "space_group": "P2_1/m", "share_of_atoms": 0.5, "formation_energy_eV_per_atom": -2.865, "structure_is_from": "the Materials Project"}], "energy_above_that_mixture_meV_per_atom": 1}, "structure": {"cell": {"a": 4.28, "b": 3.608, "c": 5.923, "beta": 109.04}, "sites": [["Er", "1a", 0, 0, 0], ["Y", "1b", 0.3354, 0.5, 0.6222], ["O", "1a", 0.4149, 0, 0.3697], ["O", "1a", 0.4355, 0, 0.8658], ["O", "1b", 0.9028, 0.5, 0.763], ["O", "1b", 0.9151, 0.5, 0.246], ["H", "1a", 0.6443, 0, 0.3813], ["H", "1b", 0.6824, 0.5, 0.2241]], "relaxed_in": "r²SCAN", "before_relaxation": {"source": "a calculated one from the Open Quantum Materials Database", "space_group": "Pm", "cell": {"a": 4.285, "b": 3.586, "c": 5.909, "beta": 109.52}, "sites": [["Er", "1a", 0, 0, 0], ["Y", "1b", 0.33, 0.5, 0.6197], ["O", "1a", 0.4171, 0, 0.3705], ["O", "1a", 0.4346, 0, 0.8677], ["O", "1b", 0.8984, 0.5, 0.7583], ["O", "1b", 0.9104, 0.5, 0.2422], ["H", "1a", 0.6533, 0, 0.3966], ["H", "1b", 0.674, 0.5, 0.2148]]}}, "notes_on_the_results": {"notes": ["Through its 7 O, Er shares edges with 2 Er and 6 Y, and corners with 2 Er. Through its 7 O, Y shares edges with 6 Er and 2 Y, and corners with 2 Y.", "The formation energy is relative to hcp Er (taken without spin, though weak 5d moments would lower that metal by about 20 meV per atom in r²SCAN with 4f frozen), hcp Y (ferromagnetic in r²SCAN, unlike the real metal; the moments lower that metal by about 40 meV per Y atom), O₂ molecules and H₂ molecules.", "No moments survive from a start with parallel spins.", "The band gap is indirect, from the zone-boundary point k = (0, 0, 0.5) to Γ. The least direct gap lies at Γ. Here k is in the reciprocal axes of the conventional cell."]}, "run_times": {"relaxation_and_ground_state": ["The learned potential PET-OMat, first guess at the structure, which DFT may not use (8 atoms): 17 s on 4 vCPUs (Intel Xeon).", "Our DFT code, r²SCAN single point, 2 runs (8 atoms): 13 s (96 k-points, spin-polarised) and 14 s (440 k-points) on 4 vCPUs (Intel Xeon).", "Our DFT code, r²SCAN relaxation (8 atoms, 96 k-points, 7 steps): 14 s on 4 vCPUs (Intel Xeon).", "Our DFT code, r²SCAN single point with band energies, 2 runs (8 atoms, 96 k-points): 9 s (bands at 20 k-points) and 26 s (bands at 198 k-points) on 4 vCPUs (Intel Xeon).", "Together these used 6.2 vCPU-minutes."]}}